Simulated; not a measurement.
{"formula": "Tb2Fe2Si2C", "space_group": "C2/m", "property": "Bader charges", "method": {"name": "r²SCAN, with Bader's analysis of the density", "program": "our DFT code", "known_error": "In our tests on ten compounds of lanthanides with 4f in the core, our DFT code's charge on the lanthanide was 0.03 to 0.08 e higher than VASP's, and no other element's differed by more."}, "notes": ["A Bader charge is not an oxidation state: in a salt it's usually smaller, and in an alloy it also counts how the atoms share the space.", "Our own script averages the atoms' charges, and gives any maximum of the density on a bond between two like atoms of a non-metal or metalloid to those atoms.", "Electrons between the atoms, as in an electride, count as an atom's unless the density has a maximum there.", "The remaining notes are on the crystal's structure and ground state.", "Tb is calculated as trivalent, with its 4f electrons held in the core, so their moment and levels are left out. Its PAW file is pslibrary's, regenerated with an added f projector that was set by agreement with VASP.", "r²SCAN can give a metal moments that are too large, or that the real one lacks, and can choose the wrong order."], "caution": "The crystal's structure or ground state is in some doubt; see the notes after the results.", "structure": {"cell": {"a": 10.725, "b": 3.949, "c": 6.829, "beta": 130.26}, "sites": [["Tb", "4i", 0.4415, 0, 0.7073], ["Fe", "4i", 0.2005, 0, 0.0974], ["Si", "4i", 0.1602, 0, 0.7155], ["C", "2a", 0, 0, 0]], "relaxed_in": "r²SCAN", "starting_structure": "a calculated one from the Materials Project"}, "values": {"mean_charges_e": {"Tb": 1.61, "Fe": -0.12, "Si": -0.75, "C": -1.46}, "mean_basin_volumes_Å3": {"Tb": 16.2, "Fe": 13.3, "Si": 19.2, "C": 12.9}}, "ground_state": {"method": "r²SCAN", "program": "our DFT code", "energy_above_hull_meV_per_atom": 0, "magnetic_order_without_4f_moments": "antiferromagnetic"}, "notes_on_the_results": {"notes": ["The remaining notes are on the crystal's structure and ground state.", "Learned potentials relaxed some other structures of this formula and put them higher, and DFT didn't calculate them, so one may still be lower.", "In its magnetic order, a distortion shifts atoms by up to 0.02 Å, which is averaged out in the structure that is given."]}, "run_times": {"this_property": ["Our DFT code, r²SCAN single point with Bader charges (14 atoms, 486 k-points, spin-polarised): 2.0 min on 16 vCPUs (AMD EPYC)."]}}